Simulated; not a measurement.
{"formula": "Fe2NiP", "space_group": "I-4", "property": "plasma frequency and Fermi velocity", "method": {"name": "r²SCAN", "program": "The DFT code and BoltzTraP2 26.3.1", "known_error": "In our tests on 28 metals, its plasma frequencies missed the measured ones by 13% in the median and were mostly too high, most of all in the magnets Fe and FeSn, at 1.7 and 2.6 times the measured."}, "notes": ["BoltzTraP2 interpolated the bands from 168 irreducible k-points. The sums over the Fermi surface are at 300 K, without spin–orbit coupling. The plasma frequency is Drude's, unscreened. All electrons are taken to have one mean free path λ, which isn't calculated. Correlations that make electrons heavier are left out.", "These are the figures of the magnetic order that is given, and can change much with that order.", "The remaining notes are on the crystal's structure and ground state.", "r²SCAN puts the magnetic metals Cr, Fe and Co too low in energy beside many of their compounds, so one that has been made can seem unstable, most of all where that element is among its competing phases.", "r²SCAN can give a metal moments that are too large, or that the real one lacks, and can choose the wrong order."], "structure": {"cell": {"a": 8.988, "c": 4.404}, "sites": [["Fe", "8g", 0.0304, 0.1411, 0.2336], ["Fe", "8g", 0.0759, 0.6093, 0.0271], ["Ni", "8g", 0.1718, 0.7206, 0.5092], ["P", "8g", 0.0471, 0.2087, 0.7335]], "relaxed_in": "r²SCAN", "starting_structure": "a calculated one from the Materials Project"}, "values": {"plasma_frequency_eV": 2.16, "rms_fermi_velocity_1e5_m_per_s": 1.86, "resistivity_times_mean_free_path_1e-16_ohm_m2": 25.5, "lowest_plasma_frequency_eV": 1.82, "highest_plasma_frequency_eV": 2.72, "resistivity_times_mean_free_path_along_best_axis_1e-16_ohm_m2": 18.8, "resistivity_times_mean_free_path_along_worst_axis_1e-16_ohm_m2": 31.0, "spin_polarisation_of_current_percent": 63}, "ground_state": {"method": "r²SCAN", "program": "dft", "energy_above_hull_meV_per_atom": 19, "magnetic_order": "ferromagnetic"}, "notes_on_the_results": {"notes": ["The plasma frequency is 1.82 eV in the ab plane and 2.72 along c, with a root mean square of 2.16.", "The resistivity times λ is 31.0 × 10⁻¹⁶ Ω m² in the ab plane and 18.8 along c, with a harmonic mean of 25.5.", "The mean plasma frequency is 1.95 eV for the majority spin and 0.92 eV for the minority spin, which add in squares. In these sums the two spins have 0.15 and 0.42 states per eV and atom, with root-mean-square velocities of 3.24 and 0.93 × 10⁵ m/s. With one relaxation time, the current's spin polarisation is 63%, in favour of the majority spin."]}, "run_times": {"this_property": ["r²SCAN single point with band energies, 3 runs (16 atoms, 648 k-points, spin-polarised): from 54 s (bands at 96 k-points) to 1.8 min (bands at 320 k-points) on 16 vCPUs (AMD EPYC), summing to 3.9 min.", "BoltzTraP2, band interpolation and Boltzmann transport, 2 runs (16 atoms, 16 bands): 6 s (96 irreducible k-points) and 6 s (168 irreducible k-points) on 4 vCPUs (AMD EPYC).", "Together these used 63 vCPU-minutes."]}}